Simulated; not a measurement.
{"formula": "Sr4Bi3F17", "space_group": "P1", "property": "spin–orbit splittings at the band edges", "method": {"name": "r²SCAN with spin–orbit coupling", "program": "dft", "known_error": "In our tests on 11 semiconductors with no atom heavier than tellurium, r²SCAN's split-off energies were typically 5% under the measured ones (in Carrier and Wei, arXiv:cond-mat/0403409), while its gaps are usually too narrow, and its spin splittings have had only one test against measurement (Sakano et al., arXiv:1205.3005)."}, "notes": ["The bands, and so the gap, were made self-consistent with spin–orbit coupling, with no atom moved.", "Coordinates of k are in the reciprocal axes of the conventional cell.", "The remaining notes are on the crystal's structure and ground state.", "Without spin–orbit coupling, the gap in r²SCAN of a compound of Pb, Bi or Po can be far wider than the real one, as it is in PbTe and Bi₂Te₃.", "With spin–orbit coupling a gap in r²SCAN is usually too narrow, so it needn't be nearer the real one than the gap without."], "caution": "The crystal's structure or ground state is in some doubt; see the notes after the results.", "values": {"r²SCAN_gap_without_the_coupling_eV": 5.44, "r²SCAN_gap_with_the_coupling_eV": 4.6, "valence_top_at": "zone-boundary point k = (0.5, 0, 0)", "conduction_bottom_at": "near k = (0.5, 0.08, 0.33)", "valence_spin_splitting_meV": 0, "valence_spin_splitting_coefficient_α_eV_Å": "under 0.05", "conduction_spin_splitting_meV": 29, "conduction_spin_splitting_coefficient_α_eV_Å": 0.13}, "structure": {"cell": {"a": 9.132, "b": 9.16, "c": 9.196, "alpha": 73.14, "beta": 73.11, "gamma": 73.37}, "sites": [["Sr", "1a", 0, 0, 0], ["Sr", "1a", 0.037, 0.6392, 0.7886], ["Sr", "1a", 0.2024, 0.9529, 0.3564], ["Sr", "1a", 0.2507, 0.5943, 0.1528], ["Sr", "1a", 0.3541, 0.2056, 0.9459], ["Sr", "1a", 0.4025, 0.8556, 0.7461], ["Sr", "1a", 0.5619, 0.164, 0.3181], ["Sr", "1a", 0.6062, 0.8034, 0.0972], ["Bi", "1a", 0.1214, 0.2823, 0.5968], ["Bi", "1a", 0.4547, 0.518, 0.5078], ["Bi", "1a", 0.6846, 0.4419, 0.8925], ["Bi", "1a", 0.7668, 0.0756, 0.6662], ["Bi", "1a", 0.8456, 0.7456, 0.4344], ["Bi", "1a", 0.9212, 0.3533, 0.2134], ["F", "1a", 0.0178, 0.0651, 0.7002], ["F", "1a", 0.0573, 0.5637, 0.5215], ["F", "1a", 0.0555, 0.8257, 0.257], ["F", "1a", 0.0958, 0.1494, 0.1238], ["F", "1a", 0.1137, 0.2509, 0.3522], ["F", "1a", 0.1391, 0.4411, 0.0287], ["F", "1a", 0.1657, 0.7585, 0.9145], ["F", "1a", 0.2288, 0.1116, 0.7997], ["F", "1a", 0.2592, 0.4149, 0.7127], ["F", "1a", 0.2799, 0.74, 0.5923], ["F", "1a", 0.305, 0.9023, 0.0463], ["F", "1a", 0.3272, 0.0605, 0.5087], ["F", "1a", 0.3374, 0.391, 0.3921], ["F", "1a", 0.3766, 0.6961, 0.298], ["F", "1a", 0.4416, 0.0402, 0.1879], ["F", "1a", 0.4623, 0.3607, 0.075], ["F", "1a", 0.5093, 0.651, 0.9736], ["F", "1a", 0.5063, 0.5343, 0.7397], ["F", "1a", 0.5467, 0.2412, 0.5927], ["F", "1a", 0.5549, 0.9789, 0.8398], ["F", "1a", 0.6181, 0.6925, 0.4083], ["F", "1a", 0.638, 0.4297, 0.298], ["F", "1a", 0.6417, 0.9412, 0.5392], ["F", "1a", 0.6633, 0.2001, 0.8665], ["F", "1a", 0.7617, 0.9227, 0.2134], ["F", "1a", 0.7678, 0.6544, 0.7141], ["F", "1a", 0.7901, 0.2387, 0.095], ["F", "1a", 0.8118, 0.56, 0.0147], ["F", "1a", 0.843, 0.1342, 0.385], ["F", "1a", 0.8438, 0.8749, 0.894], ["F", "1a", 0.8463, 0.3306, 0.5806], ["F", "1a", 0.9505, 0.5832, 0.2598], ["F", "1a", 0.9672, 0.3544, 0.8208], ["F", "1a", 0.9643, 0.8605, 0.5606]], "relaxed_in": "r²SCAN", "starting_structure": "a guess, made by putting other elements into another crystal's structure, and relaxing or resizing it with learned potentials"}, "ground_state": {"method": "r²SCAN", "program": "dft", "energy_above_hull_meV_per_atom": 0, "magnetic_order": "none"}, "notes_on_the_results": {"notes": ["Without the coupling, neither edge is a threefold level that lies clear of the other bands, so no split-off energy is given.", "Spins at the valence edge: the band's two branches lie within 1 meV of each other. Near the zone-boundary point k = (0.5, 0, 0) they have no splitting that is linear in k, or one with a coefficient under 0.05 eV Å. The fit gives about 0.010, which is too small to be resolved here.", "Spins at the conduction edge: the band's two branches lie 29 meV apart. The edge lies 0.149 Å⁻¹ from the zone-boundary point k = (0.5, 0, 0.5), where time reversal makes them meet, and 7.2 meV lower than the band there. Near that point they part by 2αk, with a linear coefficient α of 0.13 eV Å roughly along [0 1 −2], 0.09 roughly along [1 0 0], and next to nothing at right angles to both. The spins keep mostly to one axis, roughly along [2 −3 3]. Their component along it makes up 92% of their squared length, with each direction of k weighted by its splitting squared. But the spin–orbit field that splits the branches keeps less to one axis than the spins do, since they follow it more fully along some axes than along others. The field's share, which is the largest α² over the sum of α² along α's three principal axes, is 70%, and counts as the overall share. Rashba's pattern makes up 5% of the spins' squared length, with the same weights.", "The remaining notes are on the crystal's structure and ground state.", "The ground state's band edges weren't searched for again with spin–orbit coupling, so its gap with that may be too wide."]}, "run_times": {"this_property": ["r²SCAN+SOC single point with band energies (48 atoms, 3×3×3 k-mesh, with a search for the band edges over many further k-points): 7.8 min on 16 vCPUs (AMD EPYC)."]}}